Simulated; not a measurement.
{"formula": "CaAg8", "space_group": "I4/mmm", "property": "optical response and colour of a metal", "method": {"name": "r²SCAN", "program": "dft", "known_error": "In our tests on 21 metals, its reflectance near 633 nm missed the measured one by 4 percentage points in the median, but by 19 to 28 in copper, TiN and AuAl₂, and in an earlier test by 38 in VN."}, "notes": ["The spectrum is that of independent particles, without local fields or spin–orbit coupling. The free electrons' damping isn't calculated, but taken as 0.1 eV. The transitions between bands are smeared by 0.1 eV, and their lifetimes, which would smooth peaks and dips, are left out.", "A reflectance is a flat surface's at normal incidence, and the colour is that of its mirror reflection in daylight. They and ε are means over polarisations. The film is free-standing and has that mean ε, and the sunlight is AM1.5G. The sphere is far smaller than the wavelength, and a value for a range is a mean over photon energy.", "r²SCAN puts the filled d bands of Ag too high, so any transitions from them begin too low, in a true metal by some tenths of an eV.", "The lowest plasmon is taken as the first energy at which ε₁ rises through zero with an ε₂ under 2, or under 5 if that zero is sharp. The strongest peak of energy loss can lie far higher."], "values": {"unscreened_plasma_energy_of_free_electrons_eV": 6.61, "least_unscreened_plasma_energy_over_polarisations_eV": 6.48, "polarisation_of_plasmon_and_onset": "none, as they are those of the mean ε", "lowest_plasmon_eV": 3.6, "interband_onset_eV": null, "width_of_clear_window_above_plasmon_eV": 0.0, "reflectance_percent": {"450 nm": 81, "550 nm": 83, "633 nm": 85, "650 nm": 85}, "permittivity_at_633_nm": {"ε1": -16, "ε2": 6.1}, "interband_ε2": {"0.5 eV": 124, "0.75 eV": 47, "1 eV": 19, "1.25 eV": 9.5, "1.5 eV": 6.7, "2 eV": 5.2, "3 eV": 1.6, "5 eV": 4.5}, "plasmonic_quality_−ε1/ε2_at_633_nm": 2.7, "colour_CIELAB": {"L*": 93, "a*": 0, "b*": 2, "C*": 2}, "sunlight_absorbed_by_an_opaque_piece_percent": 15, "daylight_through_a_10_nm_film_percent": 46, "width_of_hyperbolic_range_eV": 0.0, "absorption_of_a_small_sphere_in_water_um2_per_um3": {"400 to 700 nm": 41, "700 to 1350 nm": 1.8}, "mean_interband_ε2_from_800_to_2500_nm": 32}, "structure": {"cell": {"a": 8.824, "c": 4.287}, "sites": [["Ca", "2a", 0, 0, 0], ["Ag", "8h", 0.3265, 0.3265, 0], ["Ag", "8i", 0.339, 0, 0]], "relaxed_in": "r²SCAN", "starting_structure": "a calculated one from the Alexandria database"}, "ground_state": {"method": "r²SCAN", "program": "dft", "energy_above_hull_meV_per_atom": 59, "magnetic_order": "none"}, "notes_on_the_results": {"notes": ["The free electrons' plasma energy is 6.61 eV (6.5 across c and 6.9 along c). With the transitions between bands, the lowest plasmon lies at 3.60 eV, where the mean ε₁ rises through zero and ε₂, with the free electrons' part, is 2.0. With such a loss a zero counts only if its width is under a fifth of its energy, and this one's width is 0.63 eV.", "Up to 8 eV, the mean ε₂ of the transitions between bands has a local peak of 4.6 at 4.8 eV. It is already over 1 at 0.3 eV, the lowest energy that is looked at, so no onset is given. It is over 1 at the plasmon, so no clear window, in which it would stay under 1, opens there.", "Between 0.5 and 5 eV, a small sphere of it in water absorbs with its most prominent peak at 3.13 eV, where its cross-section for each volume is 209 μm² per μm³ and ε is −3.4 + 1.6i. The sphere's plasmon needs ε₁ near −3.5 and a small ε₂.", "From 7.28 eV to 7.83 eV, ε₁ is negative for one polarisation and positive for another, and that is the widest of several such stretches. But to count as hyperbolic it has to be larger in size than ε₂ in both, and no such range is 0.05 eV wide. Within that stretch it comes nearest at 7.44 eV, where ε is −0.07 + 2.2i across c and 0.16 + 1.9i along c."]}, "run_times": {"this_property": ["r²SCAN single point with independent-particle optics (9 atoms, 360 k-points, 138 bands, k·p interpolation between the k-points): 83 s on 4 vCPUs (AMD EPYC)."]}}